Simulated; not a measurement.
{"formula": "PdPtF6", "space_group": "R-3", "property": "band gap and magnetic moments under pressure", "method": {"name": "r²SCAN, from cells of slightly less and more volume with the shape and atoms relaxed, at 0 K", "program": "dft", "known_error": "In our tests of r²SCAN on nine mostly stiff crystals without moments, the gap's dE/d ln V was on average 1.0 eV from the measured one and its dE/dP 7 meV per GPa, though a soft crystal's error per GPa can be many times that, and those tests say nothing of a magnet's slopes."}, "notes": ["The slopes leave out spin–orbit coupling, which can change them.", "The remaining notes are on the crystal's structure and ground state.", "With spin–orbit coupling a gap in r²SCAN is usually too narrow, so it needn't be nearer the real one than the gap without.", "r²SCAN can choose the wrong magnetic order, or give one to a crystal that really has none."], "caution": "Some of these results are doubtful; see the notes after them.", "values": {"gap_slope_with_pressure_meV_per_GPa": 3.6, "gap_slope_with_log_volume_eV": -0.15, "least_direct_gap_slope_with_log_volume_eV": -1.8, "log_moment_slope_with_log_volume": 0.01, "hydrostatic_bulk_modulus_GPa": 41.9}, "structure": {"cell": {"a": 5.035, "c": 14.303}, "sites": [["Pd", "3a", 0, 0, 0], ["Pt", "3b", 0, 0, 0.5], ["F", "18f", 0.0102, 0.3193, 0.4206]], "relaxed_in": "r²SCAN", "starting_structure": "a measured one from the Crystallography Open Database"}, "ground_state": {"method": "r²SCAN", "program": "dft", "energy_above_hull_meV_per_atom": 0, "band_gap_eV": 1.54, "band_gap_with_spin_orbit_eV": 1.4, "magnetic_order": "ferromagnetic"}, "notes_on_the_results": {"notes": ["With 2% less and more volume (steps of 0.02 in ln V), and the shape and atoms relaxed, in the same magnetic order, the pressure changes by +0.91 and −0.77 GPa, which is a bulk modulus of 41.9 GPa. Each 1% of volume changes a by 0.46% and c by 0.07%.", "The r²SCAN gap changes by +2 meV when squeezed and by −4 meV when stretched, so dE/d ln V is −0.15 eV and dE/dP is 3.6 meV per GPa.", "The least direct gap changes by +35 meV when squeezed and by −37 meV when stretched, so its dE/d ln V is −1.80 eV and its dE/dP is 42.9 meV per GPa.", "The integral of the spin density's size, which is 0.26 μB per atom, changes by −0.02% when squeezed and by +0.01% when stretched, so d ln m/d ln V is 0.01. The net moment doesn't change.", "A slope of under 1 eV in the volume is within the method's error, so even its sign is unsure.", "The remaining notes are on the crystal's structure and ground state.", "Without a U, the gap in r²SCAN of a compound with moments on an open d shell can be several times too narrow."]}, "run_times": {"this_property": ["r²SCAN relaxation in a fixed cell, 7 runs (8 atoms, 432 k-points, spin-polarised): from 7 s (1 step) to 25 s (3 steps) on 16 vCPUs, summing to 1.8 min.", "r²SCAN single point with band energies, 3 runs (8 atoms, 432 k-points, spin-polarised): from 6 s (bands at 50 k-points) to 13 s (bands at 37 k-points) on 16 vCPUs (AMD EPYC), summing to 26 s.", "Together these used 36 vCPU-minutes."]}}